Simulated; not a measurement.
{"formula": "Ru2HfSi", "space_group": "Fm-3m", "property": "point defect", "of": {"defect": "Ga on Si's site"}, "method": {"name": "r²SCAN supercell at one k-point, searched from several starting structures in PBEsol, corrected for its size, and set against HSE06's band edges", "program": "VASP 6.6.1, with our DFT code for the band edges and the permittivity, and pydefect 0.10.1 for the correction", "known_error": "Twenty-four acceptors' levels were 0.26 eV from measured ones on average, and mostly too deep; formation energies were 0.5 eV off for Schottky and Frenkel pairs, nearly all in halides, and a like calculation of neutral oxygen vacancies was 0.8 eV off."}, "notes": ["Charges from +1 to −1 were calculated, in a supercell of 52 atoms whose images lie 9.7 Å apart. There, at one mean-value k-point, away from Γ, VASP relaxed eight defect structures with PBEsol, and then, with r²SCAN, the best at each charge that the defect held. A relaxation stops, often at its first step in the second functional, once it is predicted to gain under 4 meV more in the first or 8 meV in the second, and that gain is counted. One that runs out of steps may have up to 50 meV left. The size correction (after Kumagai and Oba) uses a static permittivity of 54. Across a direct gap of only 0.43 eV that permittivity may be too large, and so the correction too small.", "This method can miss carriers that trap themselves on low-spin Co in its oxides, so it may miss one on Ru here, and a shallow level may in truth be deep.", "Only the nearest neighbours are listed, so longer bonds may be left out.", "The remaining notes are on the crystal's structure and ground state.", "In an intermetallic compound, boride, carbide or silicide of a transition metal, the gap in r²SCAN can be too wide as well as too narrow."], "caution": "Some of these results are doubtful; see the notes after them.", "structure": {"cell": {"a": 6.146}, "sites": [["Ru", "8c", 0.25, 0.25, 0.25], ["Hf", "4a", 0, 0, 0], ["Si", "4b", 0.5, 0.5, 0.5]], "relaxed_in": "r²SCAN", "starting_structure": "a calculated one from the Open Quantum Materials Database"}, "values": {"host_band_gap_eV": 0.84, "stable_charges": [0, -1], "transition_levels": [{"charges": "0/-1", "above_valence_band_eV": 0.0, "below_conduction_band_eV": 0.84, "kind": "shallow acceptor"}], "formation_energy_with_fermi_level_at_valence_band_top_eV": {"0": -0.66, "-1": -0.65}, "formation_energy_with_fermi_level_in_mid_gap_eV": -1.07, "growth_for_these_energies": {"favours_the_defect": "most", "chemical_potentials_from_elements_at_0_K_eV": {"Ga": -0.86, "Si": -1.6}, "in_equilibrium_with": ["solid HfRu₃Ga₂ from Alexandria", "solid Hf₃Ru₄Ga (structure by analogy)"]}}, "ground_state": {"method": "r²SCAN", "program": "our DFT code", "energy_above_hull_meV_per_atom": 0, "magnetic_order": "none"}, "notes_on_the_results": {"notes": ["Its formation energy is below zero at every Fermi level, so either the crystal takes up this defect in bulk, or a competing phase that would limit it isn't listed.", "Aligned by the mean electrostatic potential, HSE06's valence-band top lies 0.17 eV below r²SCAN's, and its conduction-band bottom 0.32 eV above r²SCAN's, whose gap is 0.35 eV with the supercell's settings. These values leave out spin–orbit coupling, which narrows the ground state's gap by 0.04 eV. Unless it is said below, a deep level stays put while those edges move, so its depth changes by that edge's shift.", "The level (0/−1) is shallow: no deeper state of its hole was found by a search that began in PBEsol, and a hydrogen-like model with a calculated band mass of 0.22 free-electron masses binds it by under 0.01 eV.", "At a charge of −1, it has 8 Ru at 2.70 Å and 6 Hf at 3.06 Å, where Si had 8 Ru at 2.66 Å and 6 Hf at 3.07 Å."]}, "run_times": {"this_property": ["Our DFT code, r²SCAN single point (4 atoms, 6×6×6 k-mesh): 5 s on 4 vCPUs (Intel Xeon).", "Our DFT code, HSE06 single point (4 atoms, 6×6×6 k-mesh): 8 s on 16 vCPUs (Intel Xeon).", "Our DFT code, r²SCAN single point with band energies (4 atoms, 7×7×7 k-mesh, bands at 4 k-points): 5 s on 4 vCPUs (Intel Xeon).", "Our DFT code, r²SCAN DFPT Γ-point phonons, permittivity and Born charges with their ground state (4 atoms, 9×9×9 k-mesh, 14×14×14 k-mesh for the density and further k-points of its own for the field's response): 35 s on 4 vCPUs (AMD EPYC).", "pydefect, finite-size charge corrections, 7 runs: 2 s each on 4 vCPUs (AMD EPYC), summing to 14 s.", "Its runs, timed or not, include those on the perfect crystal, and any on an element, but not those behind its hull of competing phases."]}}